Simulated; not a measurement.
{"formula": "ZnB3O4(OH)3", "space_group": "P2_1/c", "property": "orbital make-up of the electronic states", "method": {"name": "r²SCAN, with Löwdin's projections of the states", "program": "our DFT code", "known_error": "In our tests on 61 crystals, our DFT code and VASP agreed within 0.05 eV on a centre and 1 point on a share nine times in ten, but another choice of orbitals often changes a share by 10 to 60% of itself, and typically moves a centre by 0.1 eV, or by 0.3 for an early metal's d and 0.7 for a metal's p."}, "notes": ["Our DFT code projects the states on free atoms' orbitals, made orthogonal by Löwdin's method, and our own script averages over energy, so counts and shares are approximate.", "A shell's centre is the mean energy of the middle 80% of its filled states, over all its element's atoms, and its marks are the means around their 10% and 90% points. Its count includes its share of the bonds, so a formally empty shell has one too.", "What a shell has below the lowest energy that is counted, as in the 2s bands of N, O and F, is left out, so its count can be short.", "In our tests against measurement (in arXiv:1505.05245 and arXiv:2007.11150), r²SCAN put the d states of Zn and Cd 1.6 to 3.2 eV too high.", "Energies are from the valence-band top, and states are counted down to −12 eV, or −17 for Zn 3d. A shell may have gaps between its marks, so its centre is a mean and needn't be a level. Weight in a distant band can pull a mark far out, and the centre too.", "The shares of the highest filled and the lowest empty state are means over any states that are degenerate with them. Those within 0.3 eV can differ, since a flatter band nearby can outweigh that state.", "The remaining notes are on the crystal's structure and ground state.", "The gap in r²SCAN is typically 20 to 30% too narrow, by our tests."], "caution": "Some of these results are doubtful; see the notes after them.", "values": {"filled_shells": {"Zn 3d": {"electrons_per_atom": 9.9, "centre_eV": -3.89, "lower_mark_eV": -5.5, "upper_mark_eV": -1.9}, "H 1s": {"electrons_per_atom": 0.4, "centre_eV": -6.56, "lower_mark_eV": -8.3, "upper_mark_eV": -3.3}, "B 2p": {"electrons_per_atom": 1.1, "centre_eV": -5.47, "lower_mark_eV": -7.8, "upper_mark_eV": -2.5}, "O 2p": {"electrons_per_atom": 5.0, "centre_eV": -3.43, "lower_mark_eV": -7.6, "upper_mark_eV": -0.6}}, "shares_within_0.3_eV_of_the_valence_band_top_percent": {"O 2p": 95, "Zn 3d": 3, "B 2p": 1, "the rest": 1}, "shares_within_0.3_eV_of_the_conduction_band_bottom_percent": {"H 1s": 16, "O 2p": 5, "B 2p": 2, "the rest": 77}, "shares_of_the_highest_filled_state_percent": {"O 2p": 94, "Zn 3d": 5, "the rest": 1}, "shares_of_the_lowest_empty_state_percent": {"H 1s": 17, "O 2p": 4, "B 2p": 1, "the rest": 79}}, "structure": {"cell": {"a": 6.839, "b": 9.768, "c": 8.658, "beta": 122.05}, "sites": [["Zn", "4e", 0.222, 0.2145, 0.1532], ["H", "4e", 0.2218, 0.0784, 0.4], ["H", "4e", 0.3007, 0.0274, -0.0259], ["H", "4e", 0.4316, 0.6587, 0.7874], ["B", "4e", 0.107, 0.6632, 0.2123], ["B", "4e", 0.2345, 0.6717, 0.9858], ["B", "4e", 0.4215, 0.5106, 0.2499], ["O", "4e", 0.0776, 0.7095, 0.0331], ["O", "4e", 0.1281, 0.1531, 0.321], ["O", "4e", 0.2274, 0.7236, 0.8379], ["O", "4e", 0.2273, 0.5351, 0.2684], ["O", "4e", 0.3563, 0.0654, 0.0968], ["O", "4e", 0.395, 0.5746, 0.0864], ["O", "4e", 0.4502, 0.1392, 0.7415]], "relaxed_in": "r²SCAN", "starting_structure": "a measured one from the Crystallography Open Database"}, "ground_state": {"method": "r²SCAN", "program": "our DFT code", "energy_above_hull_meV_per_atom": 1, "magnetic_order": "none"}, "notes_on_the_results": {"notes": ["The rest of the states lies in shells that aren't named, such as most elements' outer s, or in no orbital, as between the atoms. At the conduction-band bottom it is so large that the named shells are a poor description. Most metals' empty p shells aren't projected on, so their neighbours' counts and shares take in part of that weight."]}, "run_times": {"this_property": ["Our DFT code, r²SCAN single point with density of states (56 atoms, 48 k-points, 432-point k-mesh for the density of states): 91 s on 16 vCPUs (AMD EPYC)."]}}